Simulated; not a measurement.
{"formula": "Sr2CaBN3", "space_group": "P4/mmm", "property": "point defect", "of": {"defect": "C on N's site", "site": ["N", "2h", 0.5, 0.5, 0.3392]}, "method": {"name": "r²SCAN supercell at one k-point, searched from several starting structures in PBEsol, corrected for its size, and set against HSE06's band edges", "program": "VASP 6.6.1, with our DFT code for the band edges and the permittivity, and pydefect 0.10.1 for the correction", "known_error": "Twenty-four acceptors' levels were 0.26 eV from measured ones on average, and mostly too deep; formation energies were 0.5 eV off for Schottky and Frenkel pairs, nearly all in halides, and a like calculation of neutral oxygen vacancies was 0.8 eV off."}, "notes": ["N₂ is taken as no richer than at 1000 K and 1 bar, and all else is at 0 K.", "Only the nearest neighbours are listed, so longer bonds may be left out.", "The remaining notes are on the crystal's structure and ground state.", "The gap in r²SCAN is typically 20 to 30% too narrow, by our tests."], "structure": {"cell": {"a": 3.716, "c": 8.379}, "sites": [["Sr", "2g", 0, 0, 0.2849], ["Ca", "1c", 0.5, 0.5, 0], ["B", "1d", 0.5, 0.5, 0.5], ["N", "1a", 0, 0, 0], ["N", "2h", 0.5, 0.5, 0.3392]], "relaxed_in": "r²SCAN", "starting_structure": "a calculated one, made by putting other elements into a structure from the Materials Project or the Crystallography Open Database and relaxing it with the learned potential PET-OMat"}, "values": {"host_band_gap_eV": 1.7, "stable_charges": [0, -1], "transition_levels": [{"charges": "0/-1", "above_valence_band_eV": 0.0, "below_conduction_band_eV": 1.7, "kind": "shallow acceptor"}], "formation_energy_with_fermi_level_at_valence_band_top_eV": {"0": 2.23, "-1": 2.23}, "formation_energy_with_fermi_level_in_mid_gap_eV": 1.38, "growth_for_these_energies": {"favours_the_defect": "most", "chemical_potentials_from_elements_at_0_K_eV": {"C": -0.31, "N": -1.73}, "in_equilibrium_with": ["the phases into which the crystal would decompose, in its place", "solid Sr₃BN₃ (structure by analogy)", "solid Sr₂N from the Materials Project", "solid Sr₃B₂N₄ from OQMD", "solid SrCN₂ from the Materials Project"]}}, "ground_state": {"method": "r²SCAN", "program": "our DFT code", "energy_above_hull_meV_per_atom": 18, "magnetic_order": "none"}, "notes_on_the_results": {"notes": ["Charges from +1 to −1 were calculated, in a supercell of 56 atoms whose images lie 10.5 Å apart. There, at one mean-value k-point, away from Γ, VASP relaxed eight defect structures with PBEsol, and then, with r²SCAN, the best at each charge that the defect held. A relaxation stops, often at its first step in the second functional, once it is predicted to gain under 4 meV more in the first or 8 meV in the second, and that gain is counted. One that runs out of steps may have up to 50 meV left. The size correction (after Kumagai and Oba) uses a static permittivity of 24 to 124 by axis. Of two sites it is on the one that is lowest at a charge of −1, by 0.93 eV in PBEsol. Its other charges were started only there, and on another site its levels may differ.", "Aligned by the mean electrostatic potential, HSE06's valence-band top lies 0.41 eV below r²SCAN's, and its conduction-band bottom 0.04 eV above r²SCAN's, whose gap is 1.25 eV with the supercell's settings. Unless it is said below, a deep level stays put while those edges move, so its depth changes by that edge's shift.", "The level (0/−1) is shallow: no deeper state of its hole was found by a search that began in PBEsol, and a hydrogen-like model with a calculated band mass of 0.95 free-electron masses binds it by under 0.01 eV.", "At a charge of −1, it has 1 B at 1.42 Å, where N had 1 B at 1.35 Å.", "These energies put the crystal 18 meV per atom above its competing phases of other formulas, which is within the functional's error, so it is taken as level with them, which narrows the chemical potentials' range or fixes them."]}, "run_times": {"this_property": ["Our DFT code, r²SCAN single point (7 atoms, 72 k-points): 5 s on 4 vCPUs (AMD EPYC).", "Our DFT code, HSE06 single point with band energies (7 atoms, 128 k-points, bands at 1 k-point): 24 s on 16 vCPUs (AMD EPYC).", "Our DFT code, r²SCAN single point with band energies (7 atoms, 216 k-points, bands at 4 k-points): 5 s on 4 vCPUs (AMD EPYC).", "Our DFT code, r²SCAN DFPT Γ-point phonons, permittivity and Born charges with their ground state (7 atoms, 196 k-points, further k-points of its own for the field's response): 16 s on 16 vCPUs (AMD EPYC).", "Our DFT code, r²SCAN DFPT Γ-point phonons with their ground state (7 atoms, 768 k-points): 27 s on 16 vCPUs (AMD EPYC).", "pydefect, finite-size charge corrections, 9 runs: 2 to 4 s each on 4 vCPUs (AMD EPYC), summing to 26 s.", "Its runs, timed or not, include those on the perfect crystal, and any on an element, but not those behind its hull of competing phases."]}}